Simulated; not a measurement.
{"formula": "Ta3NbW2", "space_group": "P4/mmm", "property": "plasma frequency and Fermi velocity", "method": {"name": "r²SCAN", "program": "The DFT code and BoltzTraP2 26.3.1", "known_error": "In our tests on 28 metals, its plasma frequencies missed the measured ones by 13% in the median and were mostly too high, most of all in the magnets Fe and FeSn, at 1.7 and 2.6 times the measured."}, "notes": ["BoltzTraP2 interpolated the bands from 192 irreducible k-points. The sums over the Fermi surface are at 300 K, without spin–orbit coupling. The plasma frequency is Drude's, unscreened. All electrons are taken to have one mean free path λ, which isn't calculated. Correlations that make electrons heavier are left out."], "values": {"plasma_frequency_eV": 6.79, "rms_fermi_velocity_1e5_m_per_s": 5.64, "resistivity_times_mean_free_path_1e-16_ohm_m2": 6.52, "lowest_plasma_frequency_eV": 5.02, "highest_plasma_frequency_eV": 7.52, "resistivity_times_mean_free_path_along_best_axis_1e-16_ohm_m2": 5.25, "resistivity_times_mean_free_path_along_worst_axis_1e-16_ohm_m2": 12.6}, "structure": {"cell": {"a": 3.24, "c": 9.843}, "sites": [["Ta", "1a", 0, 0, 0], ["Ta", "2g", 0, 0, 0.3247], ["Nb", "1d", 0.5, 0.5, 0.5], ["W", "2h", 0.5, 0.5, 0.1655]], "relaxed_in": "r²SCAN", "starting_structure": "a calculated one from the Alexandria database"}, "ground_state": {"method": "r²SCAN", "program": "dft", "energy_above_hull_meV_per_atom": 13, "magnetic_order": "none"}, "notes_on_the_results": {"notes": ["The plasma frequency is 7.52 eV in the ab plane and 5.02 along c, with a root mean square of 6.79. On their own k-mesh, these sums have 0.96 states per eV and atom at the Fermi level.", "The resistivity times λ is 5.25 × 10⁻¹⁶ Ω m² in the ab plane and 12.6 along c, with a harmonic mean of 6.52."]}, "run_times": {"this_property": ["r²SCAN single point with band energies, 3 runs (6 atoms, 432 k-points): from 11 s (bands at 84 k-points) to 24 s (bands at 320 k-points) on 4 vCPUs (AMD EPYC), summing to 53 s.", "BoltzTraP2, band interpolation and Boltzmann transport, 2 runs (6 atoms, 9 bands): 11 s (84 irreducible k-points) and 11 s (192 irreducible k-points) on 4 vCPUs (AMD EPYC).", "Together these used 5.0 vCPU-minutes."]}}